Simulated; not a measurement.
{"formula": "Sr2HfO4", "space_group": "I4_1/acd", "property": "point defect", "of": {"defect": "O vacancy", "site": ["O", "16d", 0, 0.25, 0.2941]}, "method": {"name": "HSE06 supercell at one k-point, with the atoms held where r²SCAN left them after a search in PBEsol, and corrected for its size", "program": "VASP 6.6.1, with our DFT code for the band gap and the permittivities, and pydefect 0.10.1 for the correction", "known_error": "Seven anion vacancies' levels were 0.5 eV from measured ones on average."}, "notes": ["The remaining notes are on the crystal's structure and ground state.", "The gap in r²SCAN is typically 20 to 30% too narrow, by our tests."], "caution": "Some of these results are doubtful; see the notes after them.", "structure": {"origin_choice": 2, "cell": {"a": 5.707, "c": 26.05}, "sites": [["Sr", "16d", 0, 0.25, 0.0498], ["Hf", "8a", 0, 0.25, 0.375], ["O", "16d", 0, 0.25, 0.2941], ["O", "16f", 0.2019, 0.4519, 0.125]], "relaxed_in": "r²SCAN", "starting_structure": "a calculated one from the Alexandria database"}, "values": {"host_band_gap_eV": 5.55, "stable_charges": [2, 1, 0], "further_charges_may_be_stable": true, "transition_levels": [{"charges": "+2/+1", "above_valence_band_eV": 3.31, "below_conduction_band_eV": 2.25}, {"charges": "+1/0", "above_valence_band_eV": 4.15, "below_conduction_band_eV": 1.4}]}, "ground_state": {"method": "r²SCAN", "program": "our DFT code", "energy_above_hull_meV_per_atom": 18, "magnetic_order": "none"}, "notes_on_the_results": {"notes": ["The perfect crystal gains by a distortion that a defect or a carrier set off in another calculation, so it is probably unstable at 0 K, and these numbers are for the undistorted form.", "Charges from +2 to 0 were calculated, in a supercell of 112 atoms whose images lie 11.4 Å apart. There, at one mean-value k-point, away from Γ, VASP relaxed eight defect structures with PBEsol, and then, with r²SCAN, the best at each charge that the defect held. A relaxation stops, often at its first step in the second functional, once it is predicted to gain under 4 meV more in the first or 8 meV in the second, and that gain is counted. One that runs out of steps may have up to 50 meV left. The size correction (after Kumagai and Oba) uses a static permittivity taken as 14 to 67 by axis. In our DFT code's perturbation theory with r²SCAN a polar vibration is imaginary, at 51i cm⁻¹, so the crystal has no static permittivity of its own, and that vibration is taken as real and very soft. Of two sites it is on the one that is lowest at a charge of +2, by 0.22 eV in PBEsol. Its other charges were started only there, and on another site its levels may differ.", "VASP then ran HSE06 on three of the defect's structures and on the perfect cell, with the atoms held. Those are the states that were stable in r²SCAN or might become so, and the hybrid hasn't tested any other charge. The valence-band top is the perfect cell's highest level, moved by r²SCAN's step from its k-point to the true top, and the gap of 5.6 eV is HSE06's by our DFT code. These values leave out spin–orbit coupling, which narrows the ground state's gap by 0.03 eV.", "As the Fermi level rises through the gap, the defect's charge goes from +2 to +1, then 0. (+2/+1) lies 3.31 eV above the valence-band top and 2.25 eV below the conduction-band bottom. (+1/0) lies 4.15 eV above the valence-band top and 1.40 eV below the conduction-band bottom. No negative state was found to be stable in the gap.", "Counting from the valence-band top, the study from r²SCAN's energies, in the same gap, has (+2/+1) at 3.24 eV; (+1/0) at 4.18 eV.", "At a charge of +2, its nearest Hf (at first 2.11 Å away) moves about 0.2 Å outwards, and its nearest Sr (at first 2.45 Å away) moves about 0.2 Å outwards. At a charge of +1, with one unpaired electron and 37% of the atoms' spin on one Hf and one Sr, its nearest Hf (at first 2.11 Å away) moves about 0.15 Å outwards, and its nearest Sr (at first 2.45 Å away) moves about 0.15 Å outwards. At a charge of 0, its nearest Hf (at first 2.11 Å away) moves about 0.1 Å outwards, and its nearest Sr (at first 2.45 Å away) moves about 0.05 Å outwards.", "No run was made at a negative charge, since the search stops where PBEsol shows no level of the defect's own for more electrons, so such a state isn't ruled out.", "HSE06 often makes so wide a gap too narrow, by a few tenths of an eV or, in the widest, by over 2 eV, so levels may lie further from one edge or both than is given, and one just inside the true gap may be missed.", "The remaining notes are on the crystal's structure and ground state.", "Another structure of this formula, one from the Materials Project in space group P4_2/ncm, lies 6 meV per atom below the crystal."]}, "run_times": {"this_property": ["Our DFT code, HSE06 single point with band energies (28 atoms, 25 k-points, bands at 1 k-point): 1.9 min on 16 vCPUs (AMD EPYC).", "Our DFT code, r²SCAN single point with band energies (28 atoms, 75 k-points, bands at 4 k-points): 20 s on 4 vCPUs (AMD EPYC).", "Our DFT code, r²SCAN DFPT Γ-point phonons, permittivity and Born charges with their ground state (28 atoms, 25 k-points, further k-points of its own for the field's response): 99 s on 16 vCPUs (AMD EPYC).", "pydefect, finite-size charge corrections, 9 runs: 2 to 3 s each on 4 vCPUs, summing to 25 s.", "Its runs, timed or not, include those on the perfect crystal, and the semilocal search for the defect's structures."]}}